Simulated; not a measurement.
{"formula": "KErW2O8", "space_group": "C2/c", "property": "relaxed structure and formation energy", "method": {"name": "r²SCAN", "program": "our DFT code", "known_error": "On compounds of trivalent lanthanides with 4f in the core in our tests, it missed measured volumes by 1.5% and five formation enthalpies by 0.1 eV per atom on average. Its competing phases and elements may have used any of our builds. Put on one zero, their energies agreed within 0.13 meV per atom in nine of ten, but about one magnetic run in fifty ended in another state."}, "notes": ["The values with spin–orbit coupling rest on a further run, with no atom moved. All the others leave it out. In our tests on six compounds, our DFT code and VASP differed by 0.01 eV per atom on average in the coupling's effect on the formation energy.", "The hull is built from a list of measured and predicted phases of these elements, in the same method. Most of those were relaxed by a learned potential and then loosely by DFT, which in a few left the potential's cell as it was.", "A label such as O1 counts that element's sites, in the structure's order.", "The formation energy is relative to bcc K, hcp Er (taken without spin, though weak 5d moments would lower that metal by about 20 meV per atom in r²SCAN with 4f frozen), bcc W and O₂ molecules.", "Er is calculated as trivalent, with its 4f electrons held in the core, so their moment and levels are left out. Its PAW file is pslibrary's, regenerated with an added f projector that was set by agreement with VASP.", "Holding 4f in the core leaves false steps in formation energy from one lanthanide to the next. In our tests against measurement, and relative to La₂O₃, the sesquioxides in plain r²SCAN are bound too weakly by 0.4 eV for each Pr, 0.25 for Nd and 0.1 for Sm, and too strongly by up to 0.1 for Tb to Er and 0.2 for Tm. Gd's and Lu's, with 4f in the valence, are 0.15 and 0.2 too weak on that scale. The steps are smaller in alloys. The energy above the hull mostly cancels these steps. A frozen 4f shell overstates the lanthanides' contraction. In our r²SCAN tests against measured cells, insulators' volumes were typically 2% too large with Pr or Nd and 1 to 2% too small with Dy to Tm, against 0.5% too large with Y, La or Lu.", "The gap in r²SCAN is usually too narrow, but the 4f levels that are left out, above all Pr's and Tb's, can really lie inside a wide gap, and make the real one narrower still.", "Its values with spin–orbit coupling are our DFT code's without it, plus the changes that VASP finds in r²SCAN, since our DFT code can't add it with our PAW files that hold 4f electrons in the core."], "values": {"formation_energy_eV_per_atom": -2.795, "energy_above_hull_meV_per_atom": 0, "band_gap_eV": 4.07, "gap_is_direct": false, "least_direct_gap_eV": 4.09, "density_g_per_cm3": 7.51, "volume_Å3_per_atom": 12.94, "magnetic_order_without_4f_moments": "none", "formation_energy_with_spin_orbit_eV_per_atom": -2.773, "band_gap_with_spin_orbit_eV": 4.02, "least_direct_gap_with_spin_orbit_eV": 4.04, "dimensions_of_bonding": 3, "is_polar": false, "nearest_neighbours_Å": {"W–O": 1.78, "Er–O": 2.24, "K–O": 2.77}, "neighbours": {"K": "12 O at 2.77 to 3.35 Å [2 more O at 3.86 Å]", "Er": "8 O (6 at 2.24 to 2.31 and 2 at 2.69 Å)", "W": "6 O at 1.78 to 2.30 Å [WO₆ octahedron, uneven bonds, angles 73 to 104°]", "O1": "2 W at 1.96 and 2.10 Å, 1 Er at 2.25 Å and 1 K at 3.01 Å", "O2": "1 W at 1.79 Å, 1 Er at 2.24 Å and 2 K at 2.90 and 3.35 Å", "O3": "2 W at 1.78 and 2.30 Å (134° apart) and 2 K at 2.77 and 2.79 Å", "O4": "1 W at 1.82 Å, 2 Er at 2.31 and 2.69 Å and 1 K at 3.11 Å"}, "shortest_distances_of_other_pairs_Å": {"W–W": 3.27, "Er–W": 3.54, "K–W": 3.64, "K–Er": 3.77}, "lowest_mixture_of_other_formulas": [{"formula": "K2W2O7", "space_group": "P2_1/c", "share_of_atoms": 0.458, "formation_energy_eV_per_atom": -2.396, "structure_is_from": "the Materials Project"}, {"formula": "Er2W3O12", "space_group": "C2/c", "share_of_atoms": 0.354, "formation_energy_eV_per_atom": -2.885, "structure_is_from": "the Materials Project"}, {"formula": "Er2WO6", "space_group": "P2/c", "share_of_atoms": 0.188, "formation_energy_eV_per_atom": -3.372, "structure_is_from": "the Materials Project"}], "energy_above_that_mixture_meV_per_atom": -43}, "structure": {"cell": {"a": 10.614, "b": 10.287, "c": 7.516, "beta": 130.8}, "sites": [["K", "4e", 0, 0.2006, 0.25], ["Er", "4e", 0, 0.7722, 0.25], ["W", "8f", 0.1974, 0.5005, 0.7361], ["O", "8f", 0.0232, 0.391, 0.9692], ["O", "8f", 0.125, 0.0825, 0.6885], ["O", "8f", 0.1918, 0.4236, 0.4443], ["O", "8f", 0.2235, 0.1579, 0.1231]], "relaxed_in": "r²SCAN", "before_relaxation": {"source": "a calculated one from the Materials Project", "space_group": "C2/c", "cell": {"a": 10.946, "b": 10.553, "c": 7.451, "beta": 130.56}, "sites": [["K", "4e", 0, 0.2077, 0.25], ["Er", "4e", 0, 0.7757, 0.25], ["W", "8f", 0.1969, 0.4957, 0.7173], ["O", "8f", 0.0172, 0.3886, 0.9641], ["O", "8f", 0.1317, 0.0931, 0.6891], ["O", "8f", 0.1894, 0.4331, 0.4442], ["O", "8f", 0.2099, 0.1547, 0.1194]]}}, "notes_on_the_results": {"notes": ["DFT reaches this structure both by itself and after a learned potential has taken the relaxation's first steps. No distortion of lower symmetry was looked for, except any that an order of spins or orbitals brings, so the crystal may be unstable against one.", "Through its 8 O, Er shares edges with 2 Er and 2 W, and corners with 6 W. Through its 6 O, W shares edges with 1 Er and 1 W, and corners with 3 Er and 2 W (W–O–W 134°). That count leaves out K.", "Another structure of this formula, one built by analogy with a form of KSmW₂O₈, in space group C2/m, lies 20 meV per atom above the crystal.", "No moments survive from a start with parallel spins.", "The band gap is indirect, from the zone-boundary point k = (0, 1, 0) to a point near k = (0, 0.44, 0). The least direct gap lies at a point near k = (0, 0.53, 0). Here k is in the reciprocal axes of the conventional cell.", "In VASP's r²SCAN, the gap with spin–orbit coupling is 4.02 eV, against 4.06 eV without it."]}, "run_times": {"relaxation_and_ground_state": ["The learned potential PET-OMat, first guess at the structure, which DFT may not use (24 atoms): 9 s on 4 vCPUs (AMD EPYC).", "Our DFT code, r²SCAN single point, 2 runs (24 atoms, 3×3×3 k-mesh, spin-polarised): 24 s each on 4 vCPUs (AMD EPYC).", "Our DFT code, r²SCAN single point (24 atoms, 5×5×5 k-mesh): 11 s on 16 vCPUs (AMD EPYC).", "Our DFT code, r²SCAN relaxation, 2 runs (24 atoms, 3×3×3 k-mesh): 12 s (9 steps) and 17 s (7 steps) on 16 vCPUs (AMD EPYC).", "Our DFT code, r²SCAN single point with band energies, 2 runs (24 atoms, 3×3×3 k-mesh): 10 s (bands at 23 k-points) and 12 s (bands at 77 k-points) on 16 vCPUs (AMD EPYC)."]}}